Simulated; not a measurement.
{"formula": "Rb5AuCl4", "space_group": "I4/mmm", "property": "effective masses", "method": {"name": "r²SCAN+rVV10 without spin–orbit coupling or phonons, as the bare bands' conductivity masses, averaged over each edge's carriers at 300 K", "program": "The DFT code and BoltzTraP2 26.3.1", "known_error": "In our tests against HSE06 with spin–orbit coupling, r²SCAN's mean masses were 8% off for the electrons of 12 semiconductors and 13% off for the holes of nine, which were mostly too light."}, "notes": ["A carrier's mass is the harmonic mean over directions.", "The distance to the next band is the least at one k-point, among the states within 0.1 eV of the edge.", "Spin–orbit coupling on its heavy atoms can change the masses markedly.", "Values are capped at 50 mₑ. A heavier mass is only rough, and the interpolation's noise can make it far too light.", "Coordinates of k are in the reciprocal axes of the conventional cell.", "The remaining notes are on the crystal's structure and ground state.", "In our tests on compounds of Rh, Ir, Pd, Pt or Au with oxygen or a halogen, the gap in r²SCAN+rVV10 was typically 30 to 50% narrower than HSE06's, which may itself be too wide."], "values": {"electron_mass_mₑ": 0.48, "electron_masses_by_direction_mₑ": {"in the ab plane": 0.32, "along c": "over 50"}, "electron_density_of_states_mass_mₑ": 1.5, "effective_density_of_conduction_states_at_300_K_per_cm3": 4.6e+19, "conduction_bottom_at": "zone-boundary point k = (0.5, 0, 0.5)", "distance_to_the_next_conduction_band_eV": 1.03, "hole_mass_mₑ": 1.1, "hole_masses_by_direction_mₑ": {"in the ab plane": 0.72, "along c": "over 50"}, "hole_density_of_states_mass_mₑ": 2.9, "effective_density_of_valence_states_at_300_K_per_cm3": 1.2e+20, "valence_top_at": "zone-boundary point k = (0.5, 0, 0.5)", "distance_to_the_next_valence_band_eV": 1.08}, "structure": {"cell": {"a": 4.672, "c": 33.035}, "sites": [["Rb", "2a", 0, 0, 0], ["Rb", "4e", 0, 0, 0.2001], ["Rb", "4e", 0, 0, 0.3974], ["Au", "2b", 0, 0, 0.5], ["Cl", "4e", 0, 0, 0.1007], ["Cl", "4e", 0, 0, 0.299]], "relaxed_in": "r²SCAN+rVV10", "starting_structure": "a calculated one from the Alexandria database"}, "ground_state": {"method": "r²SCAN+rVV10", "program": "dft", "energy_above_hull_meV_per_atom": 33, "magnetic_order": "none"}, "notes_on_the_results": {"notes": ["Electrons, whose edge lies at the zone-boundary point k = (0.5, 0, 0.5): 0.32 mₑ in the ab plane and over 100000 along c, with a harmonic mean of 0.48. Their density-of-states mass, with all bands and valleys, is 1.49 mₑ. At the edge's own wavevector, the next band lies 1.14 eV higher. Among the states within 0.1 eV of the edge, that vertical distance falls to about 1.03 eV.", "Holes, whose edge lies at the zone-boundary point k = (0.5, 0, 0.5): 0.72 mₑ in the ab plane and 9400 along c, with a harmonic mean of 1.08. Their density-of-states mass, with all bands and valleys, is 2.88 mₑ. At the edge's own wavevector, the next band lies 1.17 eV lower. Among the states within 0.1 eV of the edge, that vertical distance falls to about 1.08 eV."]}, "run_times": {"this_property": ["r²SCAN+rVV10 single point with band energies, 2 runs (10 atoms, 25 k-points): 9 s (bands at 2 k-points) and 20 s (bands at 30 k-points) on 4 vCPUs (Intel Xeon).", "r²SCAN+rVV10 single point with band energies, 4 runs (10 atoms, 25 k-points): from 5 s (bands at 91 k-points) to 26 s (bands at 320 k-points) on 16 vCPUs, summing to 56 s.", "BoltzTraP2, band interpolation and Boltzmann transport (10 atoms, 2 bands, 193 irreducible k-points): 2 s on 4 vCPUs (AMD EPYC).", "Together these used 17 vCPU-minutes."]}}